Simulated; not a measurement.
{"formula": "Ni6S5", "space_group": "Cmc2_1", "property": "relaxed structure and formation energy", "method": {"name": "r²SCAN", "program": "dft", "known_error": "On magnetic metals in our tests, it missed measured formation enthalpies by 0.08 eV per atom and volumes by 2% on average. Its competing phases and elements may have used any of our builds. Put on one zero, their energies agreed within 0.13 meV per atom in nine of ten, but about one magnetic run in fifty ended in another state."}, "notes": ["A learned potential took the relaxation's first steps, and DFT finished it. No distortion of lower symmetry was looked for, except any that an order of spins or orbitals brings, so the crystal may be unstable against one.", "The hull is built from a list of measured and predicted phases of these elements, in the same method. Most of those were relaxed by a learned potential and then loosely by DFT, which in a few left the potential's cell as it was.", "In our tests the cohesive energies of 22 transition metals missed by 0.4 eV per atom on average, and a compound carries its elements' errors in proportion.", "The states at the Fermi level are averaged over about 0.1 eV.", "A label such as Ni1 counts that element's sites, in the structure's order.", "The formation energy is relative to ferromagnetic fcc Ni and orthorhombic S₈.", "Our list of phases has no other structure of this formula, so none was compared.", "r²SCAN can give a metal moments that are too large, or that the real one lacks, and can choose the wrong order."], "structure": {"cell": {"a": 3.303, "b": 11.587, "c": 16.23}, "sites": [["Ni", "4a", 0, 0.0214, 0], ["Ni", "4a", 0, 0.1785, 0.1022], ["Ni", "4a", 0, 0.1816, 0.5362], ["Ni", "4a", 0, 0.3608, 0.8156], ["Ni", "4a", 0, 0.4323, 0.3856], ["Ni", "4a", 0, 0.4472, 0.2361], ["S", "4a", 0, 0.0909, 0.219], ["S", "4a", 0, 0.1107, 0.4093], ["S", "4a", 0, 0.1593, 0.8104], ["S", "4a", 0, 0.3629, 0.1158], ["S", "4a", 0, 0.3646, 0.5132]], "relaxed_in": "r²SCAN", "before_relaxation": {"source": "a calculated one from the Alexandria database", "space_group": "Cmc2_1", "cell": {"a": 3.311, "b": 11.632, "c": 16.285}, "sites": [["Ni", "4a", 0, 0.0214, 0], ["Ni", "4a", 0, 0.1781, 0.1072], ["Ni", "4a", 0, 0.1805, 0.5407], ["Ni", "4a", 0, 0.3595, 0.8196], ["Ni", "4a", 0, 0.4274, 0.3891], ["Ni", "4a", 0, 0.4467, 0.2404], ["S", "4a", 0, 0.0901, 0.2241], ["S", "4a", 0, 0.1144, 0.4123], ["S", "4a", 0, 0.1579, 0.8137], ["S", "4a", 0, 0.364, 0.1212], ["S", "4a", 0, 0.3638, 0.5171]]}}, "values": {"formation_energy_eV_per_atom": -0.397, "energy_above_hull_meV_per_atom": 64, "cohesive_energy_eV_per_atom": 4.28, "band_gap_eV": 0.0, "states_at_fermi_level_per_eV_per_atom": 0.48, "unenhanced_sommerfeld_coefficient_mJ_per_K2_per_mol_of_atoms": 1.13, "density_g_per_cm3": 5.48, "volume_Å3_per_atom": 14.12, "magnetic_order": "antiferromagnetic", "kind_of_order_is_decided_in_this_method": true, "net_moment_μB_per_formula_unit": 0.0, "dimensions_of_bonding": 3, "is_polar": true, "nearest_neighbours_Å": {"Ni–S": 2.12}, "neighbours": {"Ni1": "3 S (1 at 2.12 and 2 at 2.13 Å) and 4 Ni (1 at 2.42, 1 at 2.46 and 2 at 2.54 Å)", "Ni2": "4 S (2 at 2.15 and 2 at 2.25 Å) and 3 Ni (1 at 2.46 and 2 at 2.55 Å) [NiS₄ tetrahedron, angles 94 to 117°]", "Ni3": "4 S (1 at 2.15, 2 at 2.16 and 1 at 2.22 Å) and 3 Ni (1 at 2.42 and 2 at 2.55 Å) [NiS₄ tetrahedron, angles 100 to 118°]", "Ni4 and Ni6": "5 S at 2.18 to 2.39 Å and 2 Ni at 2.43 to 2.65 Å", "Ni5": "5 S (1 at 2.21, 2 at 2.31 and 2 at 2.67 Å) and 4 Ni (1 at 2.43, 2 at 2.54 and 1 at 2.65 Å)", "S1": "5 Ni (1 at 2.15, 2 at 2.34 and 2 at 2.36 Å)", "S2": "6 Ni (4 at 2.12 to 2.27 and 2 at 2.67 Å)", "S3": "5 Ni (2 at 2.31, 1 at 2.34 and 2 at 2.39 Å)", "S4": "4 Ni (1 at 2.15, 2 at 2.16 and 1 at 2.18 Å)", "S5": "6 Ni at 2.13 to 2.25 Å"}, "lowest_mixture_of_other_formulas": [{"formula": "NiS", "space_group": "P6_3/mmc", "share_of_atoms": 0.545, "formation_energy_eV_per_atom": -0.486}, {"formula": "Ni3S2", "space_group": "R32", "share_of_atoms": 0.455, "formation_energy_eV_per_atom": -0.432, "structure_is_from": "the Materials Project"}], "energy_above_that_mixture_meV_per_atom": 64}, "measured": ["Measured on Ni6S5 (phase not stated): formation enthalpy -105.6 kcal/mol (298 K)."], "notes_on_the_results": {"notes": ["Through its 3 to 5 S, each Ni shares edges with 2 to 6 Ni, and corners with 9 to 14 Ni (Ni–S–Ni 68 to 141°).", "The relaxed crystal is itself among the listed phases, one from Alexandria."]}, "run_times": {"relaxation_and_ground_state": ["The learned potential PET-OMat, first guess at the structure, which DFT may not use (22 atoms): 10 s on 4 vCPUs (Intel Xeon).", "r²SCAN single point, 12 runs: from 30 s (22 atoms, 225 k-points, light settings) to 4.9 min (22 atoms, 40 k-points, spin-polarised) on 4 vCPUs, summing to 33 min.", "r²SCAN single point, 6 runs (spin-polarised): from 33 s (22 atoms, 225 k-points, light settings) to 9.9 min (44 atoms, 192 k-points) on 16 vCPUs, summing to 14 min.", "r²SCAN single point, 3 runs (spin-polarised, light settings): from 6 s (22 atoms, 225 k-points) to 7 s (44 atoms, 80 k-points) on one H100 GPU, summing to 20 s.", "r²SCAN relaxation (22 atoms, 160 k-points, spin-polarised, 6 steps): 68 s on 16 vCPUs (AMD EPYC).", "r²SCAN relaxation (44 atoms, 72 k-points, spin-polarised, 6 steps): 9 s on one H100 GPU.", "r²SCAN single point with band energies (44 atoms, 192 k-points, bands at 148 k-points, spin-polarised): 6.0 min on 16 vCPUs (AMD EPYC).", "Together these used 7.9 vCPU-hours and 29 s of an H100."]}}